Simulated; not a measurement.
{"series": "Exchange of hydroxide, oxide or water for C₆H₆O₂, to give W(VI) with n × catecholate, at a net charge of −1", "what_changes": "the number of ligands, n", "about": "These values are gathered from the members' own records, and the series may have further members that aren't given here. A pair of members is compared in the methods that have both. The methods disagree on it if two put it in opposite orders, each by more than any stated margin, and it's otherwise too close to tell if one is within that margin. Signs are counted likewise. A percentage is null where the mean size is within the margin. Agreement between methods doesn't show that they're right.", "quantities": [{"quantity": "log₁₀ K of exchange, with 12 outer waters", "methods_and_checks": ["Single points in def2-TZVPD and SMD water, with any CCSD(T) in a local approximation (DLPNO) and near its basis limit, on B3LYP-D4's structures and vibrations of the lowest forms that a learned potential proposed, at 25 °C. Any CCSD(T) has ωB97M-V's outer waters. All methods share their arrangements, which scatter by about 6 kJ/mol a solute, so small differences between members may be chance. We found too few measured constants of this sort to check it. As a rough guide, this is the check of our binding constants. Against 553 binding constants that were measured, or follow from measured constants, ωB97M-V's values with 12 outer waters were 2.5 powers of ten off on average (50% of their mean size), with a mean error of +1.8.", {"for": ["n = 1"], "about": "The local approximation can err more for a metal's oxo ions than for other species. On seven such reactions it was within 0.04 eV of canonical CCSD(T) for four, and off by 1.0, 2.2 and 2.3 powers of ten for the rest, the last being for HMnO₄'s pKa with no outer waters, which it puts at −2.0 against the canonical −4.3 (about 50% off)."}], "members": [{"member": "n = 1", "note": "[WO₃(OH)]⁻ + C₆H₆O₂ ⇌ [WO₂(C₆H₄O₂)(OH)(H₂O)]⁻.", "ωB97M-V": 7.3, "PBE0-D3(BJ)": 4.9, "r²SCAN-D4": 7.6, "CCSD(T)": 6.7}, {"member": "n = 2", "note": "[WO₂(C₆H₄O₂)(OH)(H₂O)]⁻ + C₆H₆O₂ ⇌ [WO(C₆H₄O₂)₂(OH)]⁻ + 2 H₂O.", "ωB97M-V": -2.1, "PBE0-D3(BJ)": 0.3, "r²SCAN-D4": -0.1}], "agreement": {"margin": 0.5, "all methods": {"on_each_member's_sign": {"agree": 1, "disagree": 0, "too_close_to_tell": 1}, "on_each_pair's_order": {"agree": 1, "disagree": 0}}, "PBE0-D3(BJ) against ωB97M-V": {"on_each_member's_sign": {"agree": 1, "disagree": 0, "too_close_to_tell": 1}, "on_each_pair's_order": {"agree": 1, "disagree": 0}, "mean_difference": 0.0, "mean_absolute_difference_as_percent_of_the_mean_size": 51.1, "mean_absolute_difference_in_changes_between_members_as_percent_of_their_mean_size": 51.1}, "r²SCAN-D4 against ωB97M-V": {"on_each_member's_sign": {"agree": 1, "disagree": 0, "too_close_to_tell": 1}, "on_each_pair's_order": {"agree": 1, "disagree": 0}, "mean_difference": 1.15, "mean_absolute_difference_as_percent_of_the_mean_size": 24.5, "mean_absolute_difference_in_changes_between_members_as_percent_of_their_mean_size": 18.1}}}, {"quantity": "log₁₀ K of exchange, with no outer waters", "methods_and_checks": ["Single points in def2-TZVPD and SMD water, with any CCSD(T) in a local approximation (DLPNO) and near its basis limit, on B3LYP-D4's structures and vibrations of the lowest forms that a learned potential proposed, at 25 °C. Each species' form was chosen by ωB97M-V, allowing for outer waters, and so needn't be its lowest without them, or in another method. We found too few measured constants of this sort to check it. As a rough guide, this is the check of our binding constants. Against 553 binding constants that were measured, or follow from measured constants, ωB97M-V's values with no outer waters were 9.3 powers of ten off on average (185% of their mean size), with a mean error of +9.3.", {"for": ["n = 1"], "about": "The local approximation can err more for a metal's oxo ions than for other species. On seven such reactions it was within 0.04 eV of canonical CCSD(T) for four, and off by 1.0, 2.2 and 2.3 powers of ten for the rest, the last being for HMnO₄'s pKa with no outer waters, which it puts at −2.0 against the canonical −4.3 (about 50% off)."}], "members": [{"member": "n = 1", "note": "[WO₃(OH)]⁻ + C₆H₆O₂ ⇌ [WO₂(C₆H₄O₂)(OH)(H₂O)]⁻.", "ωB97M-V": 4.0, "PBE0-D3(BJ)": 3.0, "r²SCAN-D4": 5.1, "LC-ωPBE-D3(BJ)": 3.9, "CCSD(T)": 3.4}, {"member": "n = 2", "note": "[WO₂(C₆H₄O₂)(OH)(H₂O)]⁻ + C₆H₆O₂ ⇌ [WO(C₆H₄O₂)₂(OH)]⁻ + 2 H₂O.", "ωB97M-V": 1.2, "PBE0-D3(BJ)": 2.3, "r²SCAN-D4": 3.4, "LC-ωPBE-D3(BJ)": 1.1}], "agreement": {"margin": 0.5, "all methods": {"on_each_member's_sign": {"agree": 2, "disagree": 0}, "on_each_pair's_order": {"agree": 1, "disagree": 0}}, "PBE0-D3(BJ) against ωB97M-V": {"on_each_member's_sign": {"agree": 2, "disagree": 0}, "on_each_pair's_order": {"agree": 1, "disagree": 0}, "mean_difference": 0.05, "mean_absolute_difference_as_percent_of_the_mean_size": 40.4, "mean_absolute_difference_in_changes_between_members_as_percent_of_their_mean_size": 75.0}, "r²SCAN-D4 against ωB97M-V": {"on_each_member's_sign": {"agree": 2, "disagree": 0}, "on_each_pair's_order": {"agree": 1, "disagree": 0}, "mean_difference": 1.65, "mean_absolute_difference_as_percent_of_the_mean_size": 63.5, "mean_absolute_difference_in_changes_between_members_as_percent_of_their_mean_size": 39.3}, "LC-ωPBE-D3(BJ) against ωB97M-V": {"on_each_member's_sign": {"agree": 2, "disagree": 0}, "on_each_pair's_order": {"agree": 1, "disagree": 0}, "mean_difference": -0.1, "mean_absolute_difference_as_percent_of_the_mean_size": 3.8, "mean_absolute_difference_in_changes_between_members_as_percent_of_their_mean_size": 0.0}}}, {"quantity": "the product's shortest bond from the centre to that ligand, in Å", "methods_and_checks": ["B3LYP-D4 in C-PCM water, with no outer waters. Each species' form was chosen by ωB97M-V, allowing for outer waters, and so needn't be its lowest without them, or in another method."], "members": [{"member": "n = 1", "note": "In [WO₂(C₆H₄O₂)(OH)(H₂O)]⁻.", "B3LYP-D4": 2.0}, {"member": "n = 2", "note": "In [WO(C₆H₄O₂)₂(OH)]⁻.", "B3LYP-D4": 1.97}]}]}